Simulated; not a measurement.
{"property": "binding of a point defect to a dislocation", "host": "ZnS", "host_structure": "zinc-blende", "dislocation": "30° Shockley partial", "burgers_vector": "1/6⟨112⟩, 2.20 Å long", "line": "⟨110⟩", "glide_plane": "{111}", "core": "S core", "form": "glide set, unreconstructed", "defect": "Na in place of Zn", "series": ["Substitutes for Zn, and its vacancy, at the 30° Shockley partial (S core) in ZnS, by defect", "Na in place of Zn at the dislocations of ZnS, by dislocation"], "definition": "The defect's energy in the perfect crystal less that at its best place found at the core, each over the same cell without it, so that a positive value means attraction. The defect is defined by the atoms added and removed, and may take any shape. The main value has the Fermi level at the middle of each method's own gap, and on each side the charge that HSE06 makes stable there, among those found. The cores' own bands keep their filling.", "cell": "A periodic cell of 576 atoms, 15.2 Å long along the line, has two straight dislocations of opposite sign, joined by a ribbon of intrinsic stacking fault. Each lies 18 Å from the nearest other, and the cell was strained to cancel its mean stress, except along the line. The two cores are chemically unlike, and can carry opposite charges, which shifts each one's electrostatic potential. One dislocation takes the defect.", "method": "Plane-wave PAW DFT in our DFT code, at 0 K, with no vibrations or spin–orbit coupling. Every run has a cutoff of 330 eV (the middle of its fade, and below the program's default for many elements) and Gaussian smearing of 0.01 eV. r²SCAN relaxed the structures, at its own lattice. The values in HSE06 and a dielectric-dependent r²SCAN hybrid (18.4% exact exchange, which is 1/ε∞ in r²SCAN) are single points on those. Each supercell's energy follows our DFT code's search for lower electronic states, magnetic ones included. The reference is a perfect supercell of 576 atoms with the same length along the line. Forces are under 0.02 eV/Å, at the k-point (¼, ¼, ¼). Charged cells have Kumagai and Oba's correction, with r²SCAN's static permittivity (a mean of 8.5), and the two cells are aligned by the potential at the atoms farthest from the cores. A charge counts only where our own test finds its carriers bound to the defect, and not spread through the cell or along a core. A carrier that only a hybrid's own relaxation would trap is missed.", "search": "At the core the learned potential PET-MAD made 56 relaxations, from unlike sites and from random leaps. At each charge of the main search another learned potential relaxed 36 starts. DFT relaxed 28 structures: the lowest of those and some sites picked for their strain or bonding, and at other charges its own lowest and some with a bond opened. The perfect crystal was searched likewise, with 3 in DFT.", "known_errors": "This kind of calculation missed its small check against measurements. In Si, r²SCAN binds neutral O 44% and neutral B 90% more strongly than measured, and neutral Au 53% more weakly, though measurements average over sites. A weaker check of sites, mostly against images of nitride alloys, passed with 9 of 10: in eight cases in GaN, AlN and diamond (four from one experiment) r²SCAN puts the solute on the observed side of the core, as its size alone would, and in GaN it picks the dislocation that gathers more Al, but not the one that gathers more Mg. Binding energies in other hosts, and the charge levels, are unchecked. In 15 repeats, a cell with 1.8 times the atoms changed r²SCAN's binding by 0.025 eV (3%) on average, and by up to 0.08 eV (20%) for a charged dopant in GaAs. In 5, a longer line changed it by 0.016 eV (1%) on average. In 29 random cases, two searches from different seeds, one twice as wide and neither with exchanges of atoms, gave main values within 0.05 eV in 25. For a vacancy and an interstitial in SiC they differed by 0.6 and 0.7 eV (19 and 66%). In 6 cases the energy at some charge differed by over 0.1 eV, so the other charges and the levels are less sure. On 67 bindings in 14 semiconductors, r²SCAN in VASP differed by 0.024 eV (2%) on average, and at most by 0.18 eV (43%), for Cu in InP. That leaves out five in which VASP ended in another spin state, and those in which it gave no value. In 58 tests of r²SCAN, PBEsol and RPBE on small cells, these settings gave forces within 0.5% of those at 600 eV with the default cores.", "doubts": ["A charged defect's binding here includes the electrostatic potential of a charged line, which depends on the distance to the other core, and in a real crystal on its screening."], "charge": {"at_the_core": 1, "in_the_perfect_crystal": -1}, "binding_energy_eV": {"r²SCAN": 0.16, "HSE06": 0.62, "dielectric-dependent r²SCAN hybrid": 0.37}, "agreement": "All find attraction. They span 0.46 eV, or 120% of their mean size.", "by_charge": {"+3": {"r²SCAN at the core": "4 S at 2.58–2.67 Å, 0.0 μB, but not stable while the clean core is neutral, so the core itself may hold these carriers", "r²SCAN in the perfect crystal": "not calculated"}, "+2": {"r²SCAN at the core": "4 S at 2.58–2.67 Å, 1.0 μB, but not stable while the clean core is neutral, so the core itself may hold these carriers", "r²SCAN in the perfect crystal": "not calculated"}, "+1": {"r²SCAN at the core": "5 S at 2.58–2.98 Å, 0.0 μB", "r²SCAN in the perfect crystal": "leaves holes in a band"}, "0": {"r²SCAN at the core": "4 S at 2.60–2.67 Å, 1.0 μB", "r²SCAN in the perfect crystal": "leaves holes in a band"}, "−1": {"r²SCAN at the core": "4 S at 2.59–2.68 Å, 0.0 μB", "r²SCAN in the perfect crystal": "4 S at 2.56 Å, 0.0 μB", "binding_eV": {"r²SCAN": 0.11, "HSE06": 0.06}}}, "charge_levels": {"about": "Transitions between the charges that count, in eV above the perfect crystal's valence edge, so with no shallow, hydrogen-like ones. HSE06 has only the charges that r²SCAN makes stable, or nearly so, in or near its gap, at the core or in the crystal. The core's are given only within the window in which the clean core stays neutral, as judged by the clean array's bands and by opening or forming a bond to trap two carriers, with like trials of one.", "r²SCAN": {"crystal's_gap": 2.71, "in_the_perfect_crystal": "none found", "window": [0.99, 2.47], "at_the_core": {"+1/−1": 1.38}, "binding_eV_with_the_Fermi_level_at_the_window's_ends": [0.89, 0.11]}, "HSE06": {"crystal's_gap": 3.38, "in_the_perfect_crystal": "none found", "window": [1.42, 3.14], "at_the_core": {"+1/−1": 1.97}, "binding_eV_with_the_Fermi_level_at_the_window's_ends": [1.16, 0.06]}}, "by_place": {"about": "r²SCAN's binding at each unlike place that it relaxed, with the charge −1 there and in the perfect crystal. ", "columns": ["x from the core's middle (Å)", "y", "the clean site's volume (% over the crystal's)", "nearest atoms", "binding (eV)"], "rows": [[0.8, 3.6, 4.2, "4 S at 2.59–2.68 Å", 0.11], [-2.4, 3.4, 1.0, "4 S at 2.59–2.74 Å", 0.1], [9.2, -8.6, 0.0, "4 S at 2.56 Å", 0.01, "between the dislocations"], [-1.3, 0.5, 0.0, "5 S at 2.53–2.93 Å", -0.27], [0.4, -2.2, -1.7, "4 S at 2.54–2.64 Å", -0.41]]}, "structures_in_r²SCAN": {"about": "Of the main states. Atoms are given in Å from the guest, with z along the line, and at the core y normal to {111}. The crystal's nearest neighbours are 2.33 Å apart. A Löwdin charge depends on its basis, and suits only a comparison of the two places.", "clean_core": {"period_ang": 3.81, "in_7.62_ang_of_line": {"rings_of_3_4_5_or_7_atoms": {}, "atoms_without_their_four_usual_neighbours": {"S bonded to 3 Zn": 2}}, "shortest_and_longest_bonds_ang": {"Zn–S": [2.24, 2.51]}, "least_and_greatest_bond_angle_deg": [86, 135]}, "at_the_core": {"ang_from_the_core's_middle": 2.0, "side": "level with its middle", "clean_site's_Voronoi_volume_percent_over_the_crystal's": -0.4, "clean_site's_neighbours": {"S": 4}, "electron's_potential_energy_at_the_clean_site_over_the_far_atoms'_eV": 0.68, "nearest_atoms": "5 S at 2.58–2.98 Å", "ang_off_its_site": 0.58, "host_atoms_that_moved_over_0.3_bonds": 2, "Lowdin_charge_e": 0.63, "moment_added_to_the_cell_muB": 0.0, "charge_correction_eV": 0.1, "atoms": ["Na 0.00 0.00 0.00", "S 1.81 -0.60 -1.75", "S 0.13 2.64 -0.18", "S -1.76 -0.81 1.86", "S 1.66 -0.66 2.17", "S -1.43 -0.60 -2.54", "Zn 0.49 0.21 -3.50", "Zn -1.53 -3.07 0.99", "Zn 1.78 -2.84 -1.36", "S -0.42 -3.64 -1.00", "Zn -0.98 3.26 1.71", "Zn -3.75 0.28 1.32", "Zn 2.34 3.28 -0.04", "Zn -0.99 3.33 -2.08", "Zn 0.65 0.20 4.02"]}, "in_the_perfect_crystal": {"nearest_atoms": "4 S at 2.56 Å", "ang_off_its_site": 0.02, "host_atoms_that_moved_over_0.3_bonds": 0, "Lowdin_charge_e": 0.62, "moment_added_to_the_cell_muB": 0.0, "charge_correction_eV": 0.09, "atoms": ["Na 0.00 0.00 0.00", "S -2.41 -0.87 0.00", "S 0.01 2.56 0.00", "S 1.22 -0.87 -2.08", "S 1.22 -0.86 2.08", "Zn 0.04 -0.03 3.83", "Zn 0.04 -0.03 -3.83", "Zn -1.09 3.15 -1.90", "Zn -1.09 3.15 1.90", "Zn -3.33 -0.03 -1.90", "Zn -3.33 -0.03 1.90", "Zn 2.21 3.14 0.00", "Zn -2.23 -3.14 0.00", "Zn 1.14 -3.13 1.94", "Zn 3.33 -0.03 1.94", "Zn 3.33 -0.03 -1.94", "Zn 1.14 -3.13 -1.94"]}}, "run_times": ["r²SCAN relaxation of the host alone in the dipole's cell, with a search for lower electronic states, in our DFT code (576 atoms): 43 s on one H100.", "a search of a defect's sites and shapes, with the learned potential PET-MAD, 2 runs (576 atoms): 233 to 344 s each on 16 vCPUs (AMD EPYC 9755).", "r²SCAN relaxation of the defect in the dipole's cell, with a search for lower electronic states, in our DFT code, 28 runs (576 atoms): 39 to 166 s each on one H100.", "relaxations with a learned potential, and not DFT, 8 runs (576 atoms): 3 to 17 s each on one shared H100.", "r²SCAN relaxation of the host after the guest has left, in the dipole's cell, with a search for lower electronic states, in our DFT code, 9 runs (576 atoms): 44 to 65 s each on one H100.", "HSE06 single point of the defect in the dipole's cell, with a search for lower electronic states, in our DFT code, 4 runs (576 atoms): 88 to 92 s each on one H100.", "HSE06 single point of the host alone in the dipole's cell, with a search for lower electronic states, in our DFT code (576 atoms): 93 s on one H100.", "r²SCAN relaxation of carriers that the clean core traps, in the dipole's cell, with a search for lower electronic states, in our DFT code, 7 runs (576 atoms): 48 to 412 s each on one H100.", "HSE06 single point of carriers that the clean core traps, in the dipole's cell, with a search for lower electronic states, in our DFT code, 3 runs (576 atoms): 89 to 92 s each on one H100.", "dielectric-dependent r²SCAN hybrid single point of the defect in the dipole's cell, with a search for lower electronic states, in our DFT code (576 atoms): 126 s on one H100.", "dielectric-dependent r²SCAN hybrid single point of the host alone in the dipole's cell, with a search for lower electronic states, in our DFT code (576 atoms): 127 s on one H100.", "r²SCAN relaxation of the host alone in the perfect supercell, with a search for lower electronic states, in our DFT code (576 atoms): 36 s on one H100.", "r²SCAN relaxation of the defect in the perfect supercell, with a search for lower electronic states, in our DFT code, 3 runs (576 atoms): 40 to 93 s each on one H100.", "HSE06 single point of the defect in the perfect supercell, with a search for lower electronic states, in our DFT code (576 atoms): 89 s on one H100.", "HSE06 single point of the host alone in the perfect supercell, with a search for lower electronic states, in our DFT code (576 atoms): 92 s on one H100.", "dielectric-dependent r²SCAN hybrid single point of the defect in the perfect supercell, with a search for lower electronic states, in our DFT code (576 atoms): 125 s on one H100.", "dielectric-dependent r²SCAN hybrid single point of the host alone in the perfect supercell, with a search for lower electronic states, in our DFT code (576 atoms): 130 s on one H100."]}